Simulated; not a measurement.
{"formula": "C6H8CoO4", "space_group": "C2/c", "property": "lattice thermal conductivity", "of": {"temperature_K": 300}, "method": {"name": "the phonons' Boltzmann equation with three-phonon, four-phonon and isotope scattering but none by spins, and wave-like tunnelling between branches, on forces from r²SCAN+rVV10", "program": "The DFT code, phono3py 4.13 and FourPhonon 1.3, with our own scripts for the force constants", "known_error": "In our tests near 300 K, some in PBEsol, crystals that were too anharmonic for this method or had imaginary modes came out at 0.3 to 4 times the measured value."}, "notes": ["The forces are those of the ferromagnetic state that was calculated, at 0 K. Heat that the spins carry is left out, and so is their scattering of phonons. That scattering would lower the lattice's part, above all where the spins are disordered. In our test at 300 K, MnF₂, MnO and MnTe, and NiO and Fe₂O₃ with a U, came out at 0.7 to 1.4 times their measured conductivities, but Cr₂O₃ at 3.4 times.", "An element's sites are numbered in the order in which the structure lists them.", "Wavevectors q are in the reciprocal axes of the conventional cell.", "The remaining notes are on the crystal's structure and ground state.", "Without a U, the gap in r²SCAN+rVV10 of a compound with moments on an open d shell can be several times too narrow.", "r²SCAN+rVV10 can choose the wrong magnetic order, or give one to a crystal that really has none."], "caution": "Some of these results are doubtful; see the notes after them.", "structure": {"cell": {"a": 13.325, "b": 11.47, "c": 4.673, "beta": 109.17}, "sites": [["Co", "4e", 0, 0.0685, 0.25], ["H", "8f", 0.0775, 0.3452, 0.1387], ["H", "8f", 0.1156, 0.395, 0.8295], ["H", "8f", 0.1992, 0.4202, 0.2073], ["H", "8f", 0.2287, 0.2047, 0.2817], ["C", "8f", 0.1258, 0.1562, 0.8491], ["C", "8f", 0.1447, 0.3578, 0.0572], ["C", "8f", 0.2018, 0.2422, 0.0545], ["O", "8f", 0.099, 0.0672, 0.9729], ["O", "8f", 0.0936, 0.1755, 0.5695]], "relaxed_in": "r²SCAN+rVV10", "starting_structure": "a measured one from the Crystallography Open Database"}, "values": {"conductivity_W_per_m_K": null}, "ground_state": {"method": "r²SCAN+rVV10", "program": "dft", "energy_above_hull_meV_per_atom": 110, "magnetic_order": "ferromagnetic", "kind_of_order_is_decided_in_this_method": false}, "notes_on_the_results": {"notes": ["The conductivity isn't settled, since the calculation gives its phonons a mean width of 20.1% of their frequencies, counting none as over 100%, which is too wide for the method, whose limit is 8%. That width may be the method's error, since the crystal has stiff bonds, with phonons up to 3105 cm⁻¹, and where such bonds swing, as in a molecular ion, this method can overstate four-phonon scattering. Without four-phonon scattering, whose calculated rates are unsure once they are so high, the mean width would be 2.0%. The fitted force constants give no imaginary phonon.", "The solution itself came to 2.06 W/(m K), as a mean over directions. That and the figures below may be far off, and count as no values. In our tests, crystals that were too anharmonic mostly came out at 0.4 to 0.9 times their measured conductivities, but CuI at 4 times. The force constants were fitted to the forces in 70 randomly displaced supercells, with Born charges found by perturbation theory with PBEsol+U, on the crystal as relaxed in that, with a U of 3.32 eV on Co.", "By direction, the solution came to 1.94 W/(m K) along a, 1.44 along b and 2.60 along c, and its principal values are 1.44, 1.90 and 2.85. The lowest lies along b.", "The heat capacity is 1.88 MJ/(m³ K). In displacements as large as classical thermal motion's, the cubic forces are 13% of the harmonic ones. The strongest bonds set that figure, which says little of a loosely held atom. Over all the modes, most of which carry little heat, the phonons' widths are on average 20.1% of their frequencies, and would be 2.0% without four-phonon scattering. Four-phonon collisions make 47% of the scattering of those that carry the heat.", "Half of the heat is carried by phonons below 46 cm⁻¹, and nine tenths below 156, in a spectrum that reaches 3105 and whose widest gap runs from 1597 to 3016. Half is carried by free paths of over 12 nm, in modes that hold 0.65% of the heat capacity. Half is carried by phonons that are faster than 2.8 km/s, and half by those that live longer than 4.4 ps. These medians follow whichever modes still carry the heat, so more scattering can raise them.", "By frequency, in steps of 50 cm⁻¹ from zero, the shares of the heat are 53, 27, 9, 3, 2 and 0%, with 5% above 300. By branch, counted from the lowest at each wavevector, the first 6 carry 32, 25, 19, 3, 1 and 2%, and the other 108 together 18%.", "These are the 8 modes with the largest shares of the heat on this mesh of 126 wavevectors, each with its number of equivalent wavevectors, its frequency, speed and lifetime, and their joint share: branch 3 at q = (1/3, 0, 0), ×2, 52 cm⁻¹, 5.4 km/s, 4.5 ps, 5.6%; branch 3 at q = (0, 1/3, 0), ×2, 46 cm⁻¹, 4.0 km/s, 6.6 ps, 5.5%; branch 2 at q = (1/3, 0, −1/7), ×2, 31 cm⁻¹, 2.9 km/s, 12 ps, 5.1%; branch 1 at q = (1/3, 1/3, −1/7), ×4, 35 cm⁻¹, 3.0 km/s, 6.7 ps, 5.0%; branch 2 at q = (0, 0, 1/7), ×2, 34 cm⁻¹, 3.1 km/s, 8.4 ps, 4.2%; branch 1 at q = (0, 1/3, 1/7), ×4, 37 cm⁻¹, 2.8 km/s, 5.5 ps, 3.7%; branch 2 at q = (0, 1/3, 1/7), ×4, 47 cm⁻¹, 2.9 km/s, 4.8 ps, 3.5%; branch 1 at q = (1/3, 0, −1/7), ×2, 31 cm⁻¹, 2.9 km/s, 8.1 ps, 3.5%. The modes nearest Γ also stand for the longer waves that the mesh misses, so their shares, and those of the lowest frequencies, depend on the mesh. The four-phonon rates are sampled at random, so the lifetime and share of a mode that is scattered mostly that way can be far off.", "It would be 59% higher without four-phonon scattering, the same with one isotope of each element, and the same by relaxation times, which treat every collision as resisting the flow. Tunnelling between modes gives 65% of it, or 1.3 W/(m K), which is left out of the shares of the heat above. Our own correction for the longest sound waves, which phono3py's mesh samples poorly, gives 8% of the conductivity. In grains of 100 nm, whose walls scatter every phonon, it is 1.96 W/(m K), or 95% as much. That includes 1.3 W/(m K) of tunnelling, which was calculated again with the walls' scattering added to the modes' widths. Of the heat in those grains, tunnelling aside, half is carried below 50 cm⁻¹ and nine tenths below 179, and the lowest three branches carry 73%. With tunnelling, the conductivity within such a grain is 1.81 W/(m K) along a, 1.35 along b and 2.51 along c. Tunnelling isn't calculated again for the mean values without four-phonon scattering and with one isotope of each element, but is held at 1.3 W/(m K).", "By the fitted force constants, the lowest optical mode at Γ is 73 cm⁻¹, with 60% of its kinetic energy on C (45% on C2), 19% on H and 19% on O (12% on O2); and the lowest mode of the waves that double the cell, at the zone-boundary point q = (1, 0, 0), is 23 cm⁻¹, with 60% of its kinetic energy on C (24% on C2 and 22% on C3) and 28% on O (20% on O2). Under 40 cm⁻¹ the fit can be off by tens of cm⁻¹, and can hide a weak instability. A mode can be low because its atoms are heavy, so these shares needn't show which atom is held most loosely.", "At 300 K its phonons are strongly damped. Heat then also shifts their frequencies, which is left out, and can change the value by a third or more. The widths and the four-phonon share may be too high, and the conductivity too low, since the crystal has stiff bonds, with phonons up to 3105 cm⁻¹, and where such bonds swing, as in a molecular ion, this method can overstate four-phonon scattering. Hydrogen's zero-point motion is large, and its effect on the force constants is left out. In our test, r²SCAN gave LiH 1.5 times its measured conductivity, and NaH 3 times a pressed pellet's.", "In its harmonic spectrum, by frozen waves, a mode at Γ or on the zone's boundary is too soft, beside the calculation's noise, to be sure of its frequency or that it's real.", "The remaining notes are on the crystal's structure and ground state.", "The magnetic order is undecided, since the lowest states are too close to rank with confidence."]}, "run_times": {"this_property": ["Drawing of randomly displaced supercells: 7 s on 4 vCPUs (Intel Xeon).", "r²SCAN+rVV10 single point, 74 runs (spin-polarised): from 27 s (152 atoms, 4 k-points) to 1.8 min (190 atoms, 8 k-points) on 16 vCPUs, summing to 67 min.", "PBEsol+U single point, 3 runs (38 atoms, spin-polarised): from 10 s (36 k-points) to 14 s (120 k-points) on 16 vCPUs, summing to 34 s.", "PBEsol+U search for the lowest filling of the orbitals (38 atoms, 12 k-points, spin-polarised, light settings): 40 s on 4 vCPUs (AMD EPYC).", "PBEsol+U relaxation (38 atoms, 36 k-points, spin-polarised, 10 steps): 27 s on 16 vCPUs (AMD EPYC).", "PBEsol+U single point with band energies, 3 runs (38 atoms, 120 k-points, spin-polarised): from 18 s (bands at 15 k-points) to 32 s (bands at 73 k-points) on 16 vCPUs (AMD EPYC), summing to 76 s.", "PBEsol+U DFPT permittivity and Born charges with their ground state (38 atoms, 45 k-points, 96-point k-mesh for the field's response in a reduced basis, spin-polarised): 5.3 min on 16 vCPUs (AMD EPYC).", "phono3py and FourPhonon, phonon Boltzmann transport with three-phonon scattering and randomly sampled four-phonon processes, after a fit of force constants to given forces (38 atoms, 126 three-phonon q-points): 11 min on 16 vCPUs (AMD EPYC).", "Together these used 23 vCPU-hours."]}}